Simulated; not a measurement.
{"formula": "C12H14CoLiN10O2", "space_group": "C2/c", "property": "relaxed structure and formation energy", "method": {"name": "r²SCAN+rVV10", "program": "dft", "known_error": "On molecular and organic crystals with hydrogen in our tests, none with a Hubbard U, it put 14 formation energies 0.1 eV per atom below their measured enthalpies, and made volumes 5% too small, on average. Its competing phases and elements may have used any of our builds. Put on one zero, their energies agreed within 0.13 meV per atom in nine of ten, but about one magnetic run in fifty ended in another state."}, "notes": ["The hull is built from a list of measured and predicted phases of these elements, in the same method. Most of those were relaxed by a learned potential and then loosely by DFT, which in a few left the potential's cell as it was.", "In our tests the cohesive energies of 22 transition metals missed by 0.4 eV per atom on average, and a compound carries its elements' errors in proportion.", "The formation energy leaves out zero-point energy, which matters with so much hydrogen, and in our tests those of compounds rich in N–H bonds lay 0.06 to 0.19 eV per atom below their measured enthalpies.", "An organic compound can lie far above the hull and still keep, since its bonds change only over high barriers.", "The groups are judged by their atoms' distances, and leave out bonds to metals.", "A label such as C1 counts that element's sites, in the structure's order.", "Our list of phases has no other structure of this formula, so none was compared.", "The gap in r²SCAN+rVV10 is typically 20 to 30% too narrow, by our tests."], "structure": {"cell": {"a": 15.427, "b": 7.603, "c": 16.709, "beta": 113.52}, "sites": [["Li", "4e", 0, 0.3596, 0.25], ["Co", "4a", 0, 0, 0], ["C", "8f", 0.0094, 0.1479, 0.0924], ["C", "8f", 0.0194, 0.1871, 0.9366], ["C", "8f", 0.1308, 0.033, 0.5493], ["C", "8f", 0.1555, 0.4731, 0.5825], ["C", "8f", 0.189, 0.0348, 0.3482], ["C", "8f", 0.2273, 0.0534, 0.2881], ["O", "8f", 0.106, 0.4777, 0.7948], ["N", "8f", 0.0136, 0.2326, 0.1517], ["N", "8f", 0.0342, 0.3004, 0.8972], ["N", "8f", 0.1763, 0.4521, 0.6671], ["N", "8f", 0.2126, 0.048, 0.5777], ["N", "8f", 0.2365, 0.4824, 0.5722], ["H", "8f", 0.0813, 0.4004, 0.8283], ["H", "8f", 0.0861, 0.4817, 0.5311], ["H", "8f", 0.1167, 0.0334, 0.3416], ["H", "8f", 0.1294, 0.4443, 0.6968], ["H", "8f", 0.1671, 0.4829, 0.3382], ["H", "8f", 0.1948, 0.0694, 0.2185], ["H", "8f", 0.2431, 0.4884, 0.5136]], "relaxed_in": "r²SCAN+rVV10", "before_relaxation": {"source": "a measured one from the Crystallography Open Database", "space_group": "C2/c", "cell": {"a": 15.581, "b": 7.857, "c": 16.809, "beta": 113.2}, "sites": [["Li", "4e", 0, 0.3521, 0.25], ["Co", "4a", 0, 0, 0], ["C", "8f", 0.0083, 0.1442, 0.0932], ["C", "8f", 0.0178, 0.1862, 0.9363], ["C", "8f", 0.131, 0.0302, 0.5495], ["C", "8f", 0.1592, 0.4749, 0.5824], ["C", "8f", 0.1913, 0.0135, 0.3472], ["C", "8f", 0.2306, 0.0291, 0.2901], ["O", "8f", 0.1041, 0.4867, 0.7971], ["N", "8f", 0.0124, 0.2259, 0.151], ["N", "8f", 0.0306, 0.2963, 0.8978], ["N", "8f", 0.1761, 0.4652, 0.6642], ["N", "8f", 0.2109, 0.045, 0.5775], ["N", "8f", 0.2384, 0.4889, 0.5739], ["H", "8f", 0.0783, 0.422, 0.819], ["H", "8f", 0.1004, 0.4722, 0.5374], ["H", "8f", 0.1278, 0.0058, 0.335], ["H", "8f", 0.1348, 0.4563, 0.6859], ["H", "8f", 0.1553, 0.483, 0.3318], ["H", "8f", 0.1998, 0.0349, 0.2302], ["H", "8f", 0.2448, 0.4984, 0.5255]]}}, "values": {"formation_energy_eV_per_atom": -0.172, "energy_above_hull_meV_per_atom": 202, "cohesive_energy_eV_per_atom": 4.81, "band_gap_eV": 4.7, "gap_is_direct": true, "least_direct_gap_eV": 4.7, "density_g_per_cm3": 1.46, "volume_Å3_per_atom": 11.23, "magnetic_order": "none", "covalent_groups_of_non_metals_per_formula_unit": {"CN": 6, "C3H5N2": 2, "H2O": 2}, "dimensions_of_bonding": 1, "is_polar": false, "nearest_neighbours_Å": {"O–H": 0.98, "N–H": 1.02, "C–H": 1.07, "C–N": 1.16, "Co–C": 1.87, "Li–O": 1.95}, "neighbours": {"Li": "2 O at 1.95 Å and 2 N at 1.99 Å [LiO₂N₂ tetrahedron, angles 101 to 122°]", "Co": "6 C at 1.87 Å [CoC₆ octahedron]", "C1, C2 and C3": "1 N at 1.16 Å and 1 Co at 1.87 Å (N–C–Co 176 to 178°)", "C4": "1 H at 1.07 Å and 2 N at 1.33 Å (N–C–N 108°)", "C5 and C6": "1 H at 1.08 Å, 1 C at 1.36 Å and 1 N at 1.37 Å (C–C–N 106 to 107°)", "O": "2 H at 0.98 and 0.99 Å (104° apart) and 1 Li at 1.95 Å", "N1": "1 C at 1.16 Å and 1 Li at 1.99 Å", "N2 and N4": "1 C at 1.16 Å", "N3 and N5": "1 H at 1.02 to 1.03 Å and 2 C at 1.33 to 1.37 Å (C–N–C 109 to 110°)", "H1 and H5": "1 O at 0.98 to 0.99 Å, facing 1 N at 1.76 to 1.84 Å (O–H···N 169 to 170°)", "H2, H3 and H6": "1 C at 1.07 to 1.08 Å", "H4": "1 N at 1.03 Å, facing 1 O at 1.83 Å (N–H···O 148°)", "H7": "1 N at 1.02 Å, facing 1 N at 1.92 Å (N–H···N 162°)"}, "lowest_mixture_of_other_formulas": [{"formula": "C3H6N6", "space_group": "P2_1/c", "share_of_atoms": 0.5, "formation_energy_eV_per_atom": -0.23}, {"formula": "C", "share_of_atoms": 0.181}, {"formula": "NH3", "space_group": "P2_13", "share_of_atoms": 0.15, "formation_energy_eV_per_atom": -0.365, "structure_is_from": "the Materials Project"}, {"formula": "Li2CO3", "space_group": "C2/c", "share_of_atoms": 0.075, "formation_energy_eV_per_atom": -2.05, "structure_is_from": "the Materials Project"}, {"formula": "NH4CH2O2N", "space_group": "Ibam", "share_of_atoms": 0.069, "formation_energy_eV_per_atom": -0.731, "structure_is_from": "the Materials Project"}, {"formula": "Co", "share_of_atoms": 0.025}], "energy_above_that_mixture_meV_per_atom": 202}, "measured": ["Measured at an unlisted temperature: a = 15.581 Å, b = 7.857 Å, c = 16.809 Å and β = 113.20° (Shao and Yu, Acta Crystallographica C, 2014; COD 2019566). The relaxed volume is 5.0% smaller. In the measured cell, the relaxed fractional coordinates put every atom but H within 0.20 Å of its measured place, and every H within 0.33 Å. A measured place of H is often rough, above all where it was found with X-rays, which hardly see H and put it too near the atom that it is bonded to."], "notes_on_the_results": {"notes": ["DFT reaches this structure both by itself and after a learned potential has taken the relaxation's first steps. No distortion of lower symmetry was looked for, except any that an order of spins or orbitals brings, so the crystal may be unstable against one.", "The strongest bonds, judged by their lengths, form chains and separate C₃H₅N₂ groups, and the shortest contact between those is N–H at 1.76 Å. That joins two of one kind of part, and not parts of different kinds. Between atoms other than H it is O–N at 2.73 Å.", "The formation energy is relative to bcc Li, ferromagnetic fcc Co (lower in r²SCAN+rVV10 than its usual form), graphite, O₂ molecules, N₂ molecules and H₂ molecules.", "No moments survive from a start with parallel spins.", "The band gap is direct, at the zone-boundary point k = (1, 0, 0). Here k is in the reciprocal axes of the conventional cell."]}, "run_times": {"relaxation_and_ground_state": ["The learned potential PET-OMat, first guess at the structure, which DFT may not use (80 atoms): 26 s on 4 vCPUs (AMD EPYC).", "r²SCAN+rVV10 single point, 4 runs (80 atoms, 15 k-points, spin-polarised): 18 to 21 s each on 16 vCPUs (AMD EPYC), summing to 76 s.", "r²SCAN+rVV10 relaxation, 5 runs (80 atoms): from 11 s (15 k-points, 2 steps) to 50 s (15 k-points, 12 steps) on 16 vCPUs (AMD EPYC), summing to 2.3 min.", "r²SCAN+rVV10 single point with band energies, 2 runs (80 atoms, 15 k-points): 11 s (bands at 5 k-points) and 22 s (bands at 41 k-points) on 16 vCPUs (AMD EPYC).", "Together these used 68 vCPU-minutes."]}}